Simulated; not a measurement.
{"material": "amorphous SiO₂/largely crystalline HfO₂ with an oxide layer of 75% Ho and 25% Ce", "family": "dipole layers between amorphous silica and largely crystalline hafnia", "design": {"dopant": "Ho", "codopant": "Ce", "share": 25}, "added_cations_1e14_per_cm2": {"Ce": 1.81, "Ho": 5.44}, "method": "Learned potentials made this structure. NEP89 quenched the two films, and PET-MAD relaxed them, and then, with every mass set to 25 u, melted the middle of the stack at 5000 K, held it at 3200 K for 4.5 ps, cooled it to 1400 K in 9 ps and then to 100 K, and relaxed it. r²SCAN in our DFT code at 500 eV (PAW, Γ point, dipole correction) then relaxed it for up to 12 steps, towards 0.12 eV/Å. Atoms tagged 0 stayed where the potentials put them, and those tagged 2 moved as one body. The undoped stacks' and crystalline oxides' values were calculated beforehand in our DFT code, with the same PAW files. A threshold shift is the vacuum step of a blank, which is the same stack with a layer of HfO₂, less this stack's. The learned potential is poor for open 4f shells, so it melted Y in place of Ho, and only the DFT relaxation tells the two apart. There Ho is trivalent, with its 4f electrons held in the core, so their levels are left out of the gap.", "check_against_measurements": "This method missed its check: for six elements, differences between mean shifts were 0.32 V off, where 0.25 was allowed and predicting no change gives 0.44. That supports a large change's direction, and not its size. The other quantities are unchecked. No measured shift was compared for Ce. No measured shift was compared for Ho.", "limits": "There is no silicon channel, gate metal or fixed charge, and the layer was put at the interface by hand. The potentials have no explicit long-range electrostatics. PET-MAD's energies favour large dipoles more than r²SCAN's do, so it probably exaggerates differences between layers. The slab's free faces can set its gap. The melt's height is fixed by an assumed volume for each oxide, which the added thickness mostly repeats.", "note": "This is one small glass. Its step scatters from glass to glass by 0.6 to 1.2 V, depending on the layer, so only the mean of many is a prediction. A state's shares are as our DFT code divides it among the atoms, and another division would give other shares.", "caution": "Some of these results are doubtful; see the notes after them.", "zero_of_the_shifts": "The blank only adds HfO₂ to HfO₂, which should shift nothing, yet its vacuum step lies 0.26 ± 0.05 V from that of the stack with no layer, for an unknown cause. So the zero of these shifts is unsure by about that much, and those from the blank were mostly more negative than the measured ones.", "threshold_shift_of_all_cells_V": {"mean": -0.411, "standard_error": 0.067, "cells": 126, "mean_from_the_stack_with_no_layer": -0.133}, "r2SCAN": {"vacuum_step_hafnia_less_silica_eV": -2.105, "slab_gap_eV": 1.687, "highest_filled_state_shares": {"O": 0.96, "Si": 0.03, "Hf": 0.0, "Ho": 0.01, "Ce": 0.01}, "lowest_empty_state_shares": {"O": 0.03, "Si": 0.0, "Hf": 0.0, "Ho": 0.0, "Ce": 0.96}, "threshold_shift_V": 0.409, "largest_force_left_eV_per_angstrom": 0.322, "dopants": {"Ce": {"effective_coordination_number": 4.97, "oxygen_bond_angstrom": 2.237, "share_of_its_oxygens_on_Si": 0.7, "share_of_its_oxygens_on_Hf": 0.2}, "Ho": {"effective_coordination_number": 5.02, "oxygen_bond_angstrom": 2.231, "share_of_its_oxygens_on_Si": 0.48, "share_of_its_oxygens_on_Hf": 0.6}}, "Si_O_Si_bridges": 40, "oxygens_on_one_Si": 16, "O_O_bonds": 0}, "structure_from_the_learned_potentials": {"cell_angstrom": [10.5, 10.5, 29.0], "elements": "O O O O O Si Si O O O O O O O Si O O Si O O O Si Si Si Si O O Si O O O Si O Si O O O O O O O Si O O O Si O Si O O Si Si O O Si O Si O O Si Si O O O Si O Si O O Si O Si O O O O Hf Hf O Hf Hf O O O O O O O O Hf O O Hf Hf O Hf O Hf Hf O O O Hf O Hf Hf O Hf O Hf O O O O Hf O Hf Hf O Hf O Hf O Hf O O O O O O O O O O O O O O O Hf Hf Hf O O O O O O O O Ho Ce Ho Ce Ho O O Ho O O Ho Ho O O O", "tags": "000100001100000111100001011101001111100100100110101111101101001110011110211212212211111222212122211111211222112122121222111211122212112221212112111111111111111111111", "positions_angstrom": [[8.595, 2.858, 5.114], [7.49, 2.323, 7.424], [4.572, 2.184, 7.708], [5.758, 7.95, 14.244], [8.938, 7.068, 8.365], [7.246, 3.088, 6.015], [4.482, 1.883, 6.119], [7.182, 4.684, 6.298], [5.27, 5.016, 11.898], [5.058, 9.98, 9.602], [0.291, 10.341, 7.778], [3.583, 8.041, 5.662], [9.866, 8.601, 6.072], [5.073, 6.066, 6.226], [10.054, 2.414, 5.716], [3.6, 8.398, 17.559], [9.972, 4.444, 11.454], [4.12, 2.903, 9.186], [2.88, 2.064, 9.86], [5.875, 2.416, 5.435], [7.478, 7.368, 6.264], [3.532, 6.531, 6.266], [8.811, 2.454, 8.346], [6.352, 9.332, 13.597], [6.568, 6.095, 6.801], [8.733, 3.778, 9.245], [3.801, 7.777, 10.167], [6.137, 1.886, 14.198], [2.935, 6.519, 7.787], [3.684, 4.493, 9.279], [10.207, 0.818, 5.378], [3.209, 9.513, 6.25], [3.056, 0.958, 12.349], [1.173, 7.788, 13.153], [0.993, 2.617, 14.099], [0.711, 1.183, 11.391], [9.082, 1.186, 9.293], [2.65, 5.409, 5.452], [6.499, 6.269, 8.422], [5.393, 2.86, 10.198], [4.184, 0.282, 5.874], [2.167, 3.931, 5.993], [1.349, 5.546, 9.943], [8.343, 9.506, 7.891], [10.048, 2.59, 7.326], [7.643, 6.905, 9.381], [5.537, 2.491, 12.82], [9.527, 10.202, 8.788], [8.039, 5.929, 10.583], [0.786, 3.398, 5.29], [1.322, 4.205, 14.153], [2.278, 0.974, 10.908], [9.791, 9.43, 10.168], [5.649, 9.115, 12.067], [0.77, 5.397, 11.474], [2.064, 4.099, 7.628], [3.597, 9.196, 9.432], [5.791, 0.248, 14.225], [1.741, 9.798, 5.654], [8.543, 4.402, 10.716], [8.673, 8.107, 7.096], [3.147, 9.31, 7.852], [1.703, 4.746, 12.641], [7.329, 0.216, 10.938], [6.269, 9.573, 10.59], [3.262, 2.797, 5.589], [2.335, 5.307, 8.698], [7.008, 8.21, 10.072], [7.504, 3.546, 11.574], [5.845, 3.542, 11.625], [0.522, 9.29, 13.012], [0.245, 10.005, 6.188], [3.988, 2.681, 23.819], [2.573, 8.912, 19.779], [5.169, 2.945, 20.291], [1.546, 2.681, 23.88], [9.183, 0.768, 19.512], [2.695, 4.43, 23.454], [9.195, 7.93, 21.865], [4.013, 4.625, 19.641], [0.107, 6.179, 22.355], [9.236, 9.685, 23.816], [8.267, 4.97, 17.244], [5.251, 6.139, 20.206], [1.366, 6.44, 17.112], [5.242, 9.688, 20.228], [5.504, 0.385, 17.675], [9.235, 2.684, 23.818], [6.794, 2.682, 23.873], [2.694, 0.93, 23.453], [6.475, 0.932, 22.055], [2.819, 3.873, 18.131], [7.941, 4.432, 23.447], [8.858, 7.625, 19.791], [1.546, 9.678, 23.878], [0.109, 2.682, 22.35], [9.198, 0.938, 21.862], [1.958, 0.253, 19.99], [5.486, 1.091, 19.618], [2.88, 9.636, 15.385], [0.519, 1.924, 19.683], [0.097, 9.782, 20.225], [2.694, 7.929, 23.456], [2.844, 1.827, 16.312], [4.147, 3.957, 16.335], [5.357, 6.182, 22.345], [6.471, 4.432, 22.056], [7.942, 7.931, 23.448], [7.514, 9.046, 15.964], [7.202, 9.784, 17.676], [3.947, 0.932, 21.868], [2.789, 7.573, 13.223], [6.795, 6.183, 23.871], [3.988, 9.684, 23.825], [1.317, 7.434, 18.847], [3.946, 7.936, 21.868], [4.484, 7.904, 19.416], [7.944, 0.932, 23.445], [1.223, 0.931, 22.064], [0.11, 9.68, 22.349], [3.501, 1.218, 19.059], [1.531, 2.396, 17.826], [7.449, 1.892, 19.492], [5.357, 2.682, 22.346], [0.759, 7.423, 14.704], [10.383, 4.689, 14.781], [0.042, 3.322, 17.084], [1.221, 4.433, 22.068], [1.548, 6.18, 23.886], [3.99, 6.182, 23.822], [0.152, 6.56, 20.193], [6.796, 9.683, 23.873], [8.85, 0.571, 17.584], [2.945, 6.352, 19.373], [9.192, 4.438, 21.863], [3.944, 4.436, 21.866], [9.236, 6.181, 23.827], [1.557, 0.2, 17.959], [1.223, 7.926, 22.067], [3.428, 10.456, 17.101], [5.356, 9.683, 22.35], [9.928, 5.779, 16.46], [8.026, 9.558, 19.58], [6.473, 7.933, 22.056], [2.44, 10.018, 10.225], [8.705, 6.839, 15.383], [7.739, 2.023, 14.318], [10.437, 0.425, 15.044], [4.684, 5.844, 15.925], [2.563, 4.588, 15.122], [9.467, 8.891, 14.944], [9.306, 0.193, 11.777], [4.569, 7.039, 12.031], [1.883, 0.598, 14.046], [6.652, 6.92, 16.133], [7.991, 9.406, 13.331], [7.834, 6.074, 19.899], [2.898, 7.228, 15.626], [0.467, 6.901, 11.986], [9.799, 7.658, 17.999], [7.31, 4.253, 19.059], [9.547, 2.391, 15.356], [5.381, 2.726, 15.398], [6.221, 7.987, 18.129], [5.319, 4.33, 18.081]]}, "structure_after_r2SCAN": {"cell_angstrom": [10.5, 10.5, 29.0], "elements": "O O O O O Si Si O O O O O O O Si O O Si O O O Si Si Si Si O O Si O O O Si O Si O O O O O O O Si O O O Si O Si O O Si Si O O Si O Si O O Si Si O O O Si O Si O O Si O Si O O O O Hf Hf O Hf Hf O O O O O O O O Hf O O Hf Hf O Hf O Hf Hf O O O Hf O Hf Hf O Hf O Hf O O O O Hf O Hf Hf O Hf O Hf O Hf O O O O O O O O O O O O O O O Hf Hf Hf O O O O O O O O Ho Ce Ho Ce Ho O O Ho O O Ho Ho O O O", "tags": "000100001100000111100001011101001111100100100110101111101101001110011110211212212211111222212122211111211222112122121222111211122212112221212112111111111111111111111", "positions_angstrom": [[8.595, 2.858, 5.114], [7.49, 2.323, 7.424], [4.572, 2.184, 7.708], [5.707, 7.758, 14.071], [8.938, 7.068, 8.365], [7.246, 3.088, 6.015], [4.482, 1.883, 6.119], [7.182, 4.684, 6.298], [5.288, 4.948, 11.914], [5.062, 9.963, 9.589], [0.291, 10.341, 7.778], [3.583, 8.041, 5.662], [9.866, 8.601, 6.072], [5.073, 6.066, 6.226], [10.054, 2.414, 5.716], [3.934, 8.089, 17.235], [9.979, 4.359, 11.448], [4.098, 2.897, 9.164], [2.844, 2.043, 9.786], [5.875, 2.416, 5.435], [7.478, 7.368, 6.264], [3.532, 6.531, 6.266], [8.811, 2.454, 8.346], [6.385, 9.168, 13.519], [6.568, 6.095, 6.801], [8.738, 3.796, 9.218], [3.811, 7.738, 10.111], [6.304, 1.697, 14.016], [2.935, 6.519, 7.787], [3.65, 4.489, 9.323], [10.207, 0.818, 5.378], [3.209, 9.513, 6.25], [3.161, 0.891, 12.222], [1.18, 7.654, 13.151], [1.258, 2.546, 13.876], [0.77, 1.121, 11.409], [9.071, 1.184, 9.291], [2.65, 5.409, 5.452], [6.499, 6.269, 8.422], [5.376, 2.838, 10.166], [4.184, 0.282, 5.874], [2.167, 3.931, 5.993], [1.245, 5.573, 9.838], [8.343, 9.506, 7.891], [10.048, 2.59, 7.326], [7.656, 6.895, 9.372], [5.566, 2.39, 12.752], [9.527, 10.202, 8.788], [8.064, 5.923, 10.578], [0.786, 3.398, 5.29], [1.704, 4.085, 13.814], [2.297, 0.936, 10.828], [9.8, 9.442, 10.175], [5.655, 9.01, 12.002], [0.781, 5.313, 11.375], [2.064, 4.099, 7.628], [3.611, 9.17, 9.407], [5.848, 0.1, 14.119], [1.741, 9.798, 5.654], [8.55, 4.388, 10.696], [8.673, 8.107, 7.096], [3.147, 9.31, 7.852], [1.932, 4.597, 12.278], [7.332, 0.183, 10.982], [6.282, 9.554, 10.563], [3.262, 2.797, 5.589], [2.335, 5.307, 8.698], [7.036, 8.212, 10.034], [7.504, 3.532, 11.538], [5.853, 3.483, 11.588], [0.656, 9.164, 12.924], [0.245, 10.005, 6.188], [4.396, 2.14, 23.459], [2.965, 8.478, 19.494], [5.63, 2.47, 19.937], [1.954, 2.14, 23.52], [9.602, 0.025, 19.09], [3.104, 3.889, 23.094], [9.604, 7.389, 21.506], [4.47, 4.15, 19.31], [0.515, 5.638, 21.996], [9.645, 9.144, 23.456], [8.741, 4.442, 16.312], [5.616, 5.696, 19.882], [1.71, 6.166, 16.822], [5.677, 9.194, 19.834], [5.664, -0.056, 17.349], [9.644, 2.143, 23.458], [7.203, 2.141, 23.513], [3.103, 0.389, 23.093], [6.884, 0.391, 21.695], [3.102, 3.487, 17.841], [8.35, 3.89, 23.087], [9.105, 6.877, 19.454], [1.954, 9.137, 23.518], [0.517, 2.141, 21.99], [9.606, 0.397, 21.502], [2.313, -0.185, 19.67], [5.691, 0.632, 19.264], [3.03, 9.351, 15.04], [0.822, 1.407, 19.442], [0.533, 9.199, 19.856], [3.103, 7.388, 23.096], [3.006, 1.501, 15.987], [4.357, 3.69, 16.091], [5.765, 5.641, 21.986], [6.879, 3.891, 21.696], [8.35, 7.39, 23.088], [7.38, 8.881, 15.744], [7.351, 9.313, 17.605], [4.356, 0.391, 21.508], [2.777, 7.299, 13.127], [7.203, 5.642, 23.511], [4.396, 9.143, 23.465], [1.665, 6.991, 18.623], [4.355, 7.395, 21.509], [4.796, 7.428, 19.096], [8.353, 0.391, 23.085], [1.632, 0.39, 21.704], [0.519, 9.138, 21.989], [3.737, 0.893, 18.743], [1.758, 1.968, 17.559], [7.725, 0.972, 18.794], [5.766, 2.141, 21.987], [0.815, 7.418, 14.75], [10.828, 4.682, 14.486], [0.049, 2.468, 16.879], [1.63, 3.892, 21.708], [1.956, 5.638, 23.526], [4.399, 5.641, 23.462], [0.463, 5.99, 19.852], [7.204, 9.142, 23.514], [9.324, -0.498, 17.198], [3.302, 5.904, 19.05], [9.601, 3.897, 21.503], [4.352, 3.895, 21.506], [9.645, 5.64, 23.467], [1.838, -0.204, 17.646], [1.632, 7.385, 21.707], [3.686, 10.104, 16.699], [5.765, 9.142, 21.99], [10.214, 5.923, 15.977], [8.441, 8.871, 19.377], [6.881, 7.392, 21.697], [2.431, 9.969, 10.18], [8.824, 6.906, 15.063], [7.912, 1.829, 13.958], [10.26, 0.532, 14.404], [4.907, 5.593, 15.841], [2.959, 4.446, 14.74], [9.448, 9.065, 15.047], [9.317, 0.12, 11.866], [4.566, 6.95, 11.918], [1.918, 0.451, 13.819], [6.778, 6.734, 15.715], [8.019, 9.247, 13.271], [8.222, 5.212, 19.152], [3.186, 6.985, 15.391], [0.434, 6.72, 12.065], [10.048, 7.163, 17.724], [7.858, 3.544, 18.02], [9.699, 2.649, 14.891], [5.691, 2.472, 15.322], [6.548, 7.459, 17.861], [5.708, 3.866, 17.736]]}, "notes_on_the_results": {"known_limit": "Where our DFT code holds a lanthanide's 4f shell in the core, it uses pslibrary's PAW files with an added f projector. That projector was set by agreement with VASP, so a repeat in VASP isn't wholly independent. "}, "run_times": ["melt and quench of 2 cells with the learned potential PET-MAD, 64 runs (165 atoms): 2,097 to 5,542 s each on 4 vCPUs (AMD EPYC, Intel Xeon).", "r²SCAN relaxation in our DFT code, 128 runs (165 atoms): 341 to 6,477 s each on 16 vCPUs (AMD EPYC, Intel Xeon).", "HSE06 single point in our DFT code, 4 runs (165 atoms): 601 to 777 s each on 16 vCPUs (AMD EPYC)."]}